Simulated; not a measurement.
{"formula": "Y3Ag2Ga", "space_group": "P4/mmm", "property": "plasma frequency and Fermi velocity", "method": {"name": "r²SCAN", "program": "The DFT code and BoltzTraP2 26.3.1", "known_error": "In our tests on 28 metals, its plasma frequencies missed the measured ones by 13% in the median and were mostly too high, most of all in the magnets Fe and FeSn, at 1.7 and 2.6 times the measured."}, "notes": ["BoltzTraP2 interpolated the bands from 156 irreducible k-points. The sums over the Fermi surface are at 300 K, without spin–orbit coupling. The plasma frequency is Drude's, unscreened. All electrons are taken to have one mean free path λ, which isn't calculated. Correlations that make electrons heavier are left out."], "values": {"plasma_frequency_eV": 3.5, "rms_fermi_velocity_1e5_m_per_s": 4.44, "resistivity_times_mean_free_path_1e-16_ohm_m2": 19.1, "lowest_plasma_frequency_eV": 3.06, "highest_plasma_frequency_eV": 3.7, "resistivity_times_mean_free_path_along_best_axis_1e-16_ohm_m2": 17.4, "resistivity_times_mean_free_path_along_worst_axis_1e-16_ohm_m2": 23.5}, "structure": {"cell": {"a": 3.592, "c": 10.913}, "sites": [["Y", "1a", 0, 0, 0], ["Y", "2g", 0, 0, 0.3378], ["Ag", "2h", 0.5, 0.5, 0.17], ["Ga", "1d", 0.5, 0.5, 0.5]], "relaxed_in": "r²SCAN", "starting_structure": "a calculated one from the Alexandria database"}, "ground_state": {"method": "r²SCAN", "program": "dft", "energy_above_hull_meV_per_atom": 27, "magnetic_order": "none"}, "notes_on_the_results": {"notes": ["The plasma frequency is 3.70 eV in the ab plane and 3.06 along c, with a root mean square of 3.50. On their own k-mesh, these sums have 0.56 states per eV and atom at the Fermi level.", "The resistivity times λ is 17.4 × 10⁻¹⁶ Ω m² in the ab plane and 23.5 along c, with a harmonic mean of 19.1."]}, "run_times": {"this_property": ["r²SCAN single point with band energies, 2 runs (6 atoms, 324 k-points): 13 s (bands at 60 k-points) and 16 s (bands at 156 k-points) on 4 vCPUs (AMD EPYC).", "r²SCAN single point with band energies (6 atoms, 324 k-points, bands at 320 k-points): 8 s on 16 vCPUs (AMD EPYC).", "BoltzTraP2, band interpolation and Boltzmann transport, 2 runs (6 atoms): 7 s (6 bands, 60 irreducible k-points) and 7 s (5 bands, 156 irreducible k-points) on 4 vCPUs (AMD EPYC).", "Together these used 5.0 vCPU-minutes."]}}